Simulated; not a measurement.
{"material": "amorphous Y₀.₆Al₀.₄O₁.₅ on GaN", "family": "amorphous insulators on GaN and silicon carbide", "design": {"channel": "GaN", "host": "Y", "guest": "Al", "share": 0.4, "nitrogen": 0}, "what": "one cell of amorphous Y₀.₆Al₀.₄O₁.₅", "formula": "Al17Y25O63", "method": "Quenched from the melt with the learned potential PET-MAD, which also gave the vibrations, and relaxed with its cell in r²SCAN (our DFT code). The gap with vibrations is from one snapshot, so its difference from the gap at rest is noisy. A gap is at Γ. It passes over one filled level for every 20 anions, and up to as many empty ones that are spread over fewer than ten atoms. The optical permittivity is from r²SCAN in VASP.", "check_against_measurements": {"summary": "Barriers for holes were compared with 18 photoemission values from three groups, mostly of simple oxides on GaN. A change of insulator within one group's values was 0.63 eV off, against 1.03 eV for predicting no change, but among the metal oxides alone it was hardly better than predicting no change. Barriers for electrons failed the same check (1.6 eV off, no better than no change), and oxynitrides, the interface's own dipole and the other properties are unchecked.", "properties": {"barrier for holes": {"bar": "missed, with an error in a change of 0.63 eV, where 0.5 was allowed and predicting no change gives 1.03", "least_change_taken_as_resolved": "0.65 eV"}}, "failed": {"barrier for electrons": "an error in a change of 1.63 eV, against a bar of 0.50 and 1.60 for predicting no change"}}, "known_limit": "Against 12 measured cases on GaN and SiC, ten of this method's conduction edges were within about 0.8 eV, as often high as low. MgO's was about 3 eV too low, and that of an oxide of Al and Ti 1.5 eV too high. So a change in the barrier for electrons between insulators was no better than predicting none.", "caveats": ["By our own rule, a cell is partly crystallised if its cations' strongest Bragg peak is over half a perfect crystal's. Glassy ones have 0.15 to 0.4 of it, and some lie between.", "The hybrid's gaps of these glasses can miss those of real films by about 2 eV either way. Silica's is 9.9 eV against a measured 8.9 (Afanas'ev and Stesmans, 2000), and MgO's barriers on GaN are 2.3 eV for holes and 0.1 for electrons, against a measured 1.2 and 2.8 (Supardan and colleagues, 2019)."], "quench_ps": 13.8, "partly_crystallised": false, "density_g_cm3": 4.393, "optical_permittivity_zz": 3.42, "gap_ev": {"r2scan": 4.362, "hse06": 5.376, "dielectric_dependent_pbe0": 6.511, "dielectric_dependent_pbe0_with_vibrations": 6.066}, "cations": {"Al": {"anions_around": 4.294, "median_bond_angstrom": 1.782}, "Y": {"anions_around": 6.88, "median_bond_angstrom": 2.318}}, "largest_force_left_ev_angstrom": 0.017, "structure_from_learned_potential": {"lattice_angstrom": [[11.261, 0.0, 0.0], [0.0, 11.261, 0.0], [0.0, 0.0, 11.261]], "sites_fractional": [["O", 0.392, 0.6024, 0.5432], ["Al", 0.2735, 0.8633, 0.2368], ["Y", 0.4252, 0.3851, 0.2302], ["Y", 0.5705, 0.5777, 0.4409], ["Al", 0.3258, 0.4684, 0.4934], ["Al", 0.0728, 0.0547, 0.2031], ["O", 0.3347, 0.4827, 0.0703], ["O", 0.257, 0.4658, 0.3507], ["O", 0.4603, 0.0696, 0.0447], ["O", 0.5171, 0.9879, 0.5172], ["O", 0.2836, 0.2609, 0.1759], ["O", 0.5358, 0.5812, 0.9578], ["Y", 0.3374, 0.8039, 0.5615], ["Y", 0.4483, 0.0204, 0.3456], ["O", 0.8514, 0.7433, 0.5656], ["Y", 0.2261, 0.285, 0.7604], ["Al", 0.4905, 0.1201, 0.8899], ["Y", 0.9885, 0.0112, 0.9311], ["Al", 0.7293, 0.8199, 0.8895], ["Al", 0.6007, 0.0844, 0.6053], ["O", 0.7509, 0.2667, 0.72], ["O", 0.318, 0.4682, 0.8221], ["O", 0.0598, 0.1535, 0.0805], ["O", 0.2036, 0.9798, 0.1563], ["O", 0.2466, 0.712, 0.2326], ["Al", 0.6281, 0.8382, 0.2773], ["Y", 0.8152, 0.3528, 0.3794], ["O", 0.5142, 0.2121, 0.3095], ["O", 0.1429, 0.8645, 0.8891], ["Y", 0.1349, 0.3217, 0.2815], ["O", 0.523, 0.554, 0.2487], ["O", 0.6359, 0.644, 0.6166], ["Y", 0.9649, 0.7027, 0.9208], ["O", 0.5492, 0.0674, 0.7522], ["O", 0.28, 0.9152, 0.3874], ["Y", 0.4195, 0.6578, 0.1262], ["O", 0.7435, 0.0415, 0.5585], ["Y", 0.8926, 0.1216, 0.6646], ["Y", 0.6783, 0.8322, 0.5556], ["O", 0.2274, 0.4113, 0.5964], ["O", 0.9584, 0.9629, 0.7545], ["O", 0.7891, 0.491, 0.248], ["O", 0.0847, 0.1407, 0.3308], ["Y", 0.0094, 0.8346, 0.6174], ["Y", 0.9714, 0.3149, 0.0056], ["O", 0.949, 0.9661, 0.2118], ["O", 0.8838, 0.1713, 0.8891], ["O", 0.0005, 0.6771, 0.7403], ["O", 0.3587, 0.7777, 0.986], ["Y", 0.1367, 0.6218, 0.3633], ["Y", 0.6296, 0.1708, 0.1519], ["O", 0.7877, 0.1997, 0.263], ["O", 0.2203, 0.9449, 0.6482], ["O", 0.093, 0.216, 0.6259], ["Y", 0.154, 0.5718, 0.6922], ["Al", 0.9276, 0.54, 0.1991], ["O", 0.6156, 0.9941, 0.2463], ["Al", 0.4456, 0.9088, 0.0205], ["Y", 0.8603, 0.7962, 0.1886], ["O", 0.4242, 0.8707, 0.1816], ["O", 0.9873, 0.9948, 0.5084], ["O", 0.7085, 0.4376, 0.5224], ["Y", 0.4852, 0.6175, 0.7465], ["O", 0.5697, 0.3596, 0.105], ["O", 0.9847, 0.4535, 0.6612], ["O", 0.5636, 0.4294, 0.7437], ["O", 0.778, 0.6732, 0.8554], ["O", 0.0234, 0.4237, 0.1607], ["O", 0.3363, 0.1685, 0.4617], ["O", 0.9766, 0.6638, 0.2785], ["Al", 0.2318, 0.4831, 0.9548], ["Y", 0.824, 0.5909, 0.6722], ["Al", 0.0162, 0.3424, 0.5565], ["Y", 0.4903, 0.3926, 0.9253], ["O", 0.1375, 0.3607, 0.9211], ["O", 0.3821, 0.9722, 0.8635], ["O", 0.7922, 0.3851, 0.9626], ["O", 0.7698, 0.8595, 0.3522], ["O", 0.1544, 0.7027, 0.5355], ["O", 0.3777, 0.2295, 0.881], ["O", 0.458, 0.4024, 0.4441], ["O", 0.5678, 0.2326, 0.5689], ["O", 0.1682, 0.1036, 0.8558], ["Al", 0.7521, 0.2609, 0.8747], ["Al", 0.2426, 0.7434, 0.8934], ["Al", 0.466, 0.2495, 0.4545], ["Y", 0.1677, 0.0743, 0.4988], ["O", 0.5816, 0.8729, 0.9404], ["O", 0.4848, 0.8107, 0.6856], ["O", 0.2892, 0.7072, 0.7501], ["O", 0.0165, 0.4166, 0.4133], ["O", 0.8572, 0.8633, 0.9809], ["O", 0.8828, 0.6175, 0.0721], ["Al", 0.5401, 0.9118, 0.7866], ["Al", 0.2315, 0.9706, 0.8022], ["O", 0.1539, 0.6185, 0.9364], ["O", 0.5494, 0.7736, 0.399], ["Al", 0.6475, 0.351, 0.6392], ["Y", 0.8482, 0.0429, 0.3767], ["Y", 0.2648, 0.143, 0.0336], ["Y", 0.6897, 0.5411, 0.0813], ["O", 0.8976, 0.2411, 0.5098], ["O", 0.6192, 0.2045, 0.9343], ["O", 0.6695, 0.7416, 0.1598], ["O", 0.6957, 0.8837, 0.7514]]}, "structure_after_r2scan": {"lattice_angstrom": [[10.981, -0.043, 0.182], [-0.043, 11.485, -0.085], [0.182, -0.085, 11.061]], "sites_fractional": [["O", 0.4096, 0.5996, 0.5463], ["Al", 0.2814, 0.8598, 0.2397], ["Y", 0.4236, 0.3898, 0.2287], ["Y", 0.5974, 0.5704, 0.4238], ["Al", 0.3476, 0.4655, 0.497], ["Al", 0.0809, 0.0413, 0.2054], ["O", 0.3286, 0.4889, 0.0794], ["O", 0.267, 0.4682, 0.3588], ["O", 0.4484, 0.0736, 0.0428], ["O", 0.4774, 0.0754, 0.4749], ["O", 0.2854, 0.2473, 0.1898], ["O", 0.5324, 0.5856, 0.9563], ["Y", 0.3558, 0.7969, 0.5279], ["Y", 0.4147, 0.0663, 0.2813], ["O", 0.8663, 0.7401, 0.5496], ["Y", 0.1924, 0.291, 0.7677], ["Al", 0.4851, 0.1238, 0.8812], ["Y", 0.9847, 0.0023, 0.9333], ["Al", 0.7264, 0.8194, 0.8843], ["Al", 0.5847, 0.0974, 0.5854], ["O", 0.7673, 0.2758, 0.723], ["O", 0.2913, 0.4594, 0.8351], ["O", 0.0583, 0.1282, 0.0801], ["O", 0.2239, 0.9821, 0.1621], ["O", 0.2609, 0.7123, 0.2516], ["Al", 0.6012, 0.8602, 0.2699], ["Y", 0.842, 0.3562, 0.3727], ["O", 0.5223, 0.2292, 0.2933], ["O", 0.138, 0.8542, 0.8819], ["Y", 0.1562, 0.3056, 0.3329], ["O", 0.5283, 0.5525, 0.24], ["O", 0.6483, 0.6514, 0.6007], ["Y", 0.9571, 0.6922, 0.9158], ["O", 0.5454, 0.0687, 0.7375], ["O", 0.2826, 0.9275, 0.3848], ["Y", 0.4324, 0.6651, 0.1238], ["O", 0.7259, 0.0371, 0.5445], ["Y", 0.88, 0.0981, 0.6628], ["Y", 0.6924, 0.8329, 0.5435], ["O", 0.2546, 0.403, 0.6054], ["O", 0.9553, 0.9519, 0.7529], ["O", 0.7704, 0.5094, 0.2746], ["O", 0.0745, 0.1282, 0.335], ["Y", 0.0253, 0.8271, 0.6175], ["Y", 0.9532, 0.2891, 0.0613], ["O", 0.9554, 0.9511, 0.2104], ["O", 0.8784, 0.1595, 0.904], ["O", 0.005, 0.6621, 0.7309], ["O", 0.3388, 0.7898, 0.0078], ["Y", 0.1354, 0.6114, 0.3633], ["Y", 0.6426, 0.1843, 0.1362], ["O", 0.8187, 0.2144, 0.2297], ["O", 0.2241, 0.9321, 0.6409], ["O", 0.0839, 0.1993, 0.625], ["Y", 0.1749, 0.5632, 0.6943], ["Al", 0.9155, 0.5449, 0.2082], ["O", 0.6125, 0.0158, 0.2334], ["Al", 0.4374, 0.9147, 0.0157], ["Y", 0.8473, 0.7929, 0.1906], ["O", 0.4392, 0.8758, 0.1856], ["O", 0.9819, 0.9869, 0.5098], ["O", 0.7388, 0.4443, 0.531], ["Y", 0.5034, 0.6317, 0.7391], ["O", 0.5617, 0.3637, 0.0866], ["O", 0.026, 0.4133, 0.713], ["O", 0.5739, 0.4443, 0.7417], ["O", 0.7687, 0.6743, 0.841], ["O", 0.9995, 0.4149, 0.2136], ["O", 0.3037, 0.2132, 0.4323], ["O", 0.9753, 0.6676, 0.2768], ["Al", 0.2126, 0.4779, 0.9764], ["Y", 0.8264, 0.593, 0.6579], ["Al", 0.0003, 0.326, 0.5837], ["Y", 0.4727, 0.4019, 0.9135], ["O", 0.1335, 0.3409, 0.9719], ["O", 0.3842, 0.9677, 0.8578], ["O", 0.7922, 0.3697, 0.986], ["O", 0.7537, 0.8742, 0.3463], ["O", 0.1697, 0.6955, 0.5318], ["O", 0.3722, 0.2315, 0.8708], ["O", 0.4796, 0.4004, 0.4373], ["O", 0.5746, 0.2488, 0.5708], ["O", 0.1642, 0.0922, 0.8498], ["Al", 0.7599, 0.2593, 0.8784], ["Al", 0.2385, 0.7373, 0.9042], ["Al", 0.4672, 0.2407, 0.4513], ["Y", 0.1735, 0.0648, 0.5019], ["O", 0.5738, 0.8683, 0.9319], ["O", 0.4941, 0.8263, 0.6612], ["O", 0.3066, 0.6957, 0.7666], ["O", 0.0218, 0.417, 0.4553], ["O", 0.8522, 0.8517, 0.9817], ["O", 0.8736, 0.6052, 0.0724], ["Al", 0.5416, 0.9178, 0.7766], ["Al", 0.2319, 0.9616, 0.7972], ["O", 0.1436, 0.6164, 0.9527], ["O", 0.5361, 0.7854, 0.4034], ["Al", 0.6618, 0.3564, 0.6412], ["Y", 0.8539, 0.0491, 0.3687], ["Y", 0.2521, 0.1602, 0.0241], ["Y", 0.6805, 0.5287, 0.0826], ["O", 0.8875, 0.2302, 0.5075], ["O", 0.6193, 0.1981, 0.9258], ["O", 0.6516, 0.749, 0.1611], ["O", 0.7038, 0.8898, 0.7468]]}, "run_times": ["r²SCAN and HSE06 on the channel's crystal in our DFT code (4 atoms): 11 s on 16 vCPUs (Intel Xeon).", "melt, quench and vibrations of the glass with PET-MAD, 6 runs (105 atoms): 1,989 to 2,184 s each on 4 vCPUs (AMD EPYC).", "r²SCAN relaxation of the glass in our DFT code, 6 runs (105 atoms): 94 to 702 s each on 16 vCPUs (AMD EPYC, Intel Xeon).", "levels of the glass in our DFT code, once with HSE06 and twice with dielectric-dependent PBE0, 6 runs (105 atoms): 182 to 399 s each on 16 vCPUs (AMD EPYC, Intel Xeon).", "melt and quench of the insulator on the channel with PET-MAD, 10 runs (287 atoms): 1,051 to 1,559 s each on 16 vCPUs (AMD EPYC).", "r²SCAN relaxation of the stack in our DFT code, 10 runs (377 atoms): 304 to 1,069 s each on 16 vCPUs (AMD EPYC, Intel Xeon)."]}